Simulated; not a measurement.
{"formula": "Na2InCrO4", "space_group": "P2/m", "property": "orbital make-up of the electronic states", "method": {"name": "r²SCAN+U (U = 1 eV on Cr), with Löwdin's projections of the states", "program": "our DFT code", "known_error": "In our tests on eleven compounds of Cr to Ni, VASP's U, which acts on other orbitals than our DFT code's, gave the d states 1 to 9 points more of the valence edge, in one made the lowest empty state another band's, and moved the d states' centre up by up to 0.4 eV and the anion's p down by up to 0.6 in the five where those were compared, while another choice of orbitals often changes a share by 10 to 60% of itself."}, "notes": ["Our DFT code projects the states on free atoms' orbitals, made orthogonal by Löwdin's method, and our own script averages over energy, so counts and shares are approximate.", "A shell's centre is the mean energy of the middle 80% of its filled states, over all its element's atoms, and its marks are the means around their 10% and 90% points. Its count includes its share of the bonds, so a formally empty shell has one too.", "What a shell has below the lowest energy that is counted, as in the 2s bands of N, O and F, is left out, so its count can be short.", "Energies are from the valence-band top, and states are counted down to −12 eV, or −17 for In 5s. A shell may have gaps between its marks, so its centre is a mean and needn't be a level. Weight in a distant band can pull a mark far out, and the centre too.", "The U lowers the filled states of the shell that it acts on and raises the empty ones, so these figures depend on its size.", "The shares of the highest filled and the lowest empty state are means over any states that are degenerate with them. Those within 0.3 eV can differ, since a flatter band nearby can outweigh that state.", "These states are calculated without spin–orbit coupling, which would split In 5p.", "The remaining notes are on the crystal's structure and ground state.", "In our tests on oxides, the gap in r²SCAN with a U missed measured ones by 0.5 eV on average, and was about as often too wide as too narrow.", "r²SCAN+U can choose the wrong magnetic order, or give one to a crystal that really has none."], "caution": "Some of these results are doubtful; see the notes after them.", "structure": {"cell": {"a": 5.415, "b": 3.117, "c": 5.663, "beta": 108.69}, "sites": [["Na", "1a", 0, 0, 0], ["Na", "1e", 0.5, 0.5, 0], ["In", "1f", 0, 0.5, 0.5], ["Cr", "1g", 0.5, 0, 0.5], ["O", "2m", 0.2547, 0, 0.7097], ["O", "2n", 0.2831, 0.5, 0.2985]], "relaxed_in": "r²SCAN+U (U = 1 eV on Cr)", "starting_structure": "a calculated one from the Alexandria database"}, "values": {"filled_shells": {"In 5s": {"electrons_per_atom": 0.6, "centre_eV": -5.08, "lower_mark_eV": -5.7, "upper_mark_eV": -2.2}, "In 5p": {"electrons_per_atom": 0.7, "centre_eV": -3.58, "lower_mark_eV": -4.5, "upper_mark_eV": -1.7}, "Cr 3d": {"electrons_per_atom": 4.1, "centre_eV": -1.75, "lower_mark_eV": -4.4, "upper_mark_eV": -0.1}, "O 2p": {"electrons_per_atom": 5.1, "centre_eV": -2.5, "lower_mark_eV": -4.5, "upper_mark_eV": -0.9}}, "shares_within_0.3_eV_of_the_valence_band_top_percent": {"Cr 3d": 56, "O 2p": 38, "In 5s": 1, "In 5p": 1, "the rest": 3}, "shares_within_0.3_eV_of_the_conduction_band_bottom_percent": {"Cr 3d": 25, "In 5s": 12, "O 2p": 12, "In 5p": 2, "the rest": 48}, "shares_of_the_highest_filled_state_percent": {"Cr 3d": 60, "O 2p": 33, "In 5s": 3, "In 5p": 1, "the rest": 3}, "shares_of_the_lowest_empty_state_percent": {"In 5s": 18, "O 2p": 9, "Cr 3d": 5, "the rest": 68}}, "ground_state": {"method": "r²SCAN+U", "program": "our DFT code", "energy_above_hull_meV_per_atom": 42, "magnetic_order": "antiferromagnetic"}, "notes_on_the_results": {"notes": ["The rest of the states lies in shells that aren't named, such as most elements' outer s, or in no orbital, as between the atoms. At the conduction-band bottom it is so large that the named shells are a poor description. Most metals' empty p shells aren't projected on, so their neighbours' counts and shares take in part of that weight."]}, "run_times": {"this_property": ["Our DFT code, r²SCAN+U single point with density of states (16 atoms, 96 k-points, 1,134-point k-mesh for the density of states, spin-polarised): 44 s on 16 vCPUs (Intel Xeon)."]}}